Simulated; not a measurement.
{"formula": "SnTeSe4", "space_group": "C2/m", "property": "Bader charges", "method": {"name": "r²SCAN+rVV10, with Bader's analysis of the density", "program": "our DFT code", "known_error": "In our tests on over 100 crystals, our DFT code's and VASP's mean charges of an element differed by 0.01 e in the median, and by about 0.3 e at most, in perchlorates, where our DFT code's match a calculation with all the electrons."}, "notes": ["Sites are numbered by element in the order of the structure's list, and are given only where an element's atoms differ by 0.05 e or more.", "A Bader charge is not an oxidation state: in a salt it's usually smaller, and in an alloy it also counts how the atoms share the space.", "Our own script averages the atoms' charges, and gives any maximum of the density on a bond between two like atoms of a non-metal or metalloid to those atoms.", "The values leave out spin–orbit coupling."], "caution": "The crystal's structure or ground state is in some doubt; see the notes after the results.", "values": {"mean_charges_e": {"Sn": 1.34, "Te": 0.9, "Se": -0.56}, "charges_of_unlike_sites_e": {"Se1": -0.52, "Se2": -0.6}, "mean_basin_volumes_Å3": {"Sn": 17.0, "Te": 21.8, "Se": 31.0}}, "structure": {"cell": {"a": 12.688, "b": 3.883, "c": 6.71, "beta": 100.12}, "sites": [["Sn", "2a", 0, 0, 0], ["Te", "2d", 0, 0.5, 0.5], ["Se", "4i", 0.1316, 0, 0.3676], ["Se", "4i", 0.3716, 0, 0.114]], "relaxed_in": "r²SCAN+rVV10", "starting_structure": "a calculated one from the Open Quantum Materials Database"}, "ground_state": {"method": "r²SCAN+rVV10", "program": "our DFT code", "energy_above_hull_meV_per_atom": 15, "magnetic_order": "none"}, "notes_on_the_results": {"notes": ["The remaining notes are on the crystal's structure and ground state.", "The crystal's relaxation began in space group P-1 with 6 atoms in the primitive cell, and ended within 0.03 Å of the higher symmetry of space group C2/m.", "In r²SCAN+rVV10, a gap as narrow as this crystal's is often half the real one, or less."]}, "run_times": {"this_property": ["Our DFT code, r²SCAN+rVV10 single point with Bader charges (6 atoms, 264 k-points): 12 s on 16 vCPUs (AMD EPYC)."]}}